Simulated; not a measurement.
{"formula": "RbHg3Cl7", "space_group": "C2/m", "property": "relaxed structure and formation energy", "method": {"name": "r²SCAN+rVV10", "program": "dft", "known_error": "On layered crystals in our tests, it missed measured formation enthalpies by 0.08 eV per atom and volumes by 1.9% on average. Its competing phases and elements may have used any of our builds. Put on one zero, their energies agreed within 0.13 meV per atom in nine of ten, but about one magnetic run in fifty ended in another state."}, "notes": ["The values with spin–orbit coupling rest on a further run, with no atom moved. All the others leave it out.", "The hull is built from a list of measured and predicted phases of these elements, in the same method. Most of those were relaxed by a learned potential and then loosely by DFT, which in a few left the potential's cell as it was.", "A label such as Hg1 counts that element's sites, in the structure's order.", "The formation energy is relative to bcc Rb, solid Hg and Cl₂ molecules.", "Our list of phases has no other structure of this formula, so none was compared.", "The gap of a halide in r²SCAN+rVV10 is typically 25 to 35% too narrow, by our tests."], "values": {"formation_energy_eV_per_atom": -1.113, "energy_above_hull_meV_per_atom": 23, "cohesive_energy_eV_per_atom": 2.23, "band_gap_eV": 2.61, "gap_is_direct": false, "least_direct_gap_eV": 2.74, "density_g_per_cm3": 5.22, "volume_Å3_per_atom": 27.05, "magnetic_order": "none", "formation_energy_with_spin_orbit_eV_per_atom": -1.108, "band_gap_with_spin_orbit_eV": 2.6, "least_direct_gap_with_spin_orbit_eV": 2.73, "dimensions_of_bonding": 2, "is_polar": false, "nearest_neighbours_Å": {"Hg–Cl": 2.34, "Rb–Cl": 3.2}, "neighbours": {"Rb": "8 Cl (2 at 3.20, 2 at 3.33 and 4 at 3.58 Å) [4 more Cl at 4.15 Å]", "Hg1": "6 Cl (2 at 2.34 and 4 at 3.02 Å, the nearest two 180° apart)", "Hg2": "5 Cl (2 at 2.38, 1 at 2.82 and 2 at 3.15 Å, the nearest two 170° apart) [2 more Cl at 3.28 Å]", "Cl1": "2 Hg at 2.82 Å (180° apart) and 2 Rb at 3.20 Å", "Cl2": "3 Hg (1 at 2.34 and 2 at 3.15 Å) and 1 Rb at 3.33 Å", "Cl3": "3 Hg (1 at 2.38, 1 at 3.02 and 1 at 3.28 Å) and 1 Rb at 3.58 Å"}, "lowest_mixture_of_other_formulas": [{"formula": "RbHg5Cl11", "space_group": "C2/m", "share_of_atoms": 0.773, "formation_energy_eV_per_atom": -1.037, "structure_is_from": "the Materials Project"}, {"formula": "RbHgCl3", "space_group": "Pnma", "share_of_atoms": 0.227, "formation_energy_eV_per_atom": -1.474, "structure_is_by_analogy": true}], "energy_above_that_mixture_meV_per_atom": 23}, "structure": {"cell": {"a": 8.682, "b": 10.779, "c": 6.401, "beta": 96.56}, "sites": [["Rb", "2a", 0, 0, 0], ["Hg", "2b", 0, 0.5, 0], ["Hg", "4h", 0, 0.2619, 0.5], ["Cl", "2c", 0, 0, 0.5], ["Cl", "4i", 0.3475, 0, 0.2788], ["Cl", "8j", 0.1612, 0.282, 0.2255]], "relaxed_in": "r²SCAN+rVV10", "before_relaxation": {"source": "a calculated one from the Alexandria database", "space_group": "C2/m", "cell": {"a": 9.938, "b": 11.204, "c": 6.753, "beta": 99.74}, "sites": [["Rb", "2a", 0, 0, 0], ["Hg", "2b", 0, 0.5, 0], ["Hg", "4h", 0, 0.2516, 0.5], ["Cl", "2c", 0, 0, 0.5], ["Cl", "4i", 0.3428, 0, 0.2226], ["Cl", "8j", 0.1309, 0.2731, 0.2419]]}}, "notes_on_the_results": {"notes": ["DFT reaches this structure both by itself and after a learned potential has taken the relaxation's first steps. No distortion of lower symmetry was looked for, except any that an order of spins or orbitals brings, so the crystal may be unstable against one.", "Through its 6 Cl, Hg1 shares edges with 4 Hg. Through its 5 Cl, Hg2 shares edges with 3 Hg, and a corner with 1 Hg (Hg–Cl–Hg 180°). That count leaves out Rb.", "The strongest bonds, judged by their lengths, form layers, and the shortest contact between those is Hg–Cl at 3.02 Å. The longer bonds between the layers would make it count as three-dimensional if all were about 0.1 Å shorter, so calling it layered says little about how firmly the layers hold.", "No moments survive from a start with parallel spins.", "The band gap is indirect, from the zone-boundary point k = (0.5, 0.5, 0) to Γ. The least direct gap lies at Γ. Here k is in the reciprocal axes of the conventional cell."]}, "run_times": {"relaxation_and_ground_state": ["The learned potential PET-MAD, first guess at the structure, which DFT may not use (11 atoms): 13 s on 4 vCPUs (AMD EPYC).", "r²SCAN+rVV10 single point, 3 runs (11 atoms): from 9 s (24 k-points) to 14 s (24 k-points, spin-polarised) on 4 vCPUs, summing to 37 s.", "r²SCAN+rVV10 relaxation, 2 runs (11 atoms): 10 s (36 k-points, 7 steps) and 12 s (144 k-points, 2 steps) on 16 vCPUs (AMD EPYC).", "r²SCAN+rVV10 relaxation, 2 runs (11 atoms): 18 s (16 k-points, 6 steps) and 24 s (24 k-points, 5 steps) on 4 vCPUs (Intel Xeon).", "r²SCAN+rVV10 single point with band energies, 2 runs (11 atoms, 36 k-points): 6 s (bands at 34 k-points) and 8 s (bands at 76 k-points) on 16 vCPUs (AMD EPYC).", "r²SCAN+rVV10 single point with band energies (11 atoms, 36 k-points, bands at 15 k-points): 14 s on 4 vCPUs (Intel Xeon).", "r²SCAN+rVV10+SOC single point with band energies (11 atoms, 24 k-points, bands at 12 k-points): 8 s on 16 vCPUs (AMD EPYC).", "Together these used 19 vCPU-minutes."]}}